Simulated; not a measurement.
{"formula": "ZrNiRhPt", "space_group": "Pmmm", "property": "Bader charges", "method": {"name": "r²SCAN, with Bader's analysis of the density", "program": "our DFT code", "known_error": "In our tests on over 100 crystals, our DFT code's and VASP's mean charges of an element differed by 0.01 e in the median, and by about 0.3 e at most, in perchlorates, where our DFT code's match a calculation with all the electrons."}, "notes": ["A Bader charge is not an oxidation state: in a salt it's usually smaller, and in an alloy it also counts how the atoms share the space.", "Our own script averages the atoms' charges, and gives any maximum of the density on a bond between two like atoms of a non-metal or metalloid to those atoms.", "Electrons between the atoms, as in an electride, count as an atom's unless the density has a maximum there.", "The values leave out spin–orbit coupling.", "The remaining notes are on the crystal's structure and ground state.", "r²SCAN can give a metal moments that are too large, or that the real one lacks, and can choose the wrong order."], "structure": {"cell": {"a": 3.818, "b": 3.862, "c": 4.025}, "sites": [["Zr", "1a", 0, 0, 0], ["Ni", "1g", 0, 0.5, 0.5], ["Rh", "1f", 0.5, 0.5, 0], ["Pt", "1d", 0.5, 0, 0.5]], "relaxed_in": "r²SCAN", "starting_structure": "a calculated one from the Alexandria database"}, "values": {"mean_charges_e": {"Zr": 1.78, "Ni": -0.1, "Rh": -0.63, "Pt": -1.06}, "mean_basin_volumes_Å3": {"Zr": 11.7, "Ni": 12.2, "Rh": 16.5, "Pt": 19.0}}, "ground_state": {"method": "r²SCAN", "program": "our DFT code", "energy_above_hull_meV_per_atom": 0, "magnetic_order": "ferromagnetic"}, "run_times": {"this_property": ["Our DFT code, r²SCAN single point with Bader charges (4 atoms, 3,456 k-points, spin-polarised): 60 s on 16 vCPUs (Intel Xeon)."]}}